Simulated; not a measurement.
{"step": "SiH3CH3* → SiH2CH3* + H*", "covered_by": "I*, 8 in the cell, or 5.2 a nm²", "face": "NbSi₂(10-12)", "about": "Part of a network of reactions for the thermal atomic layer deposition of NbSi2 on itself. The slab was cut from the crystal at rev-vdW-DF2's lattice (a = 4.810, c = 6.607 Å), and is 7.6 Å thick, with its lowest 52% of atoms held and Si outermost. In rev-vdW-DF2 it had the lowest surface energy, by only 1 to 3%, of 24 endings of 6 low-index faces that aren't polar, each in its smallest cell, at chemical potentials midway between those of the film's equilibria with its two neighbouring solids. In rev-vdW-DF2's tests of this slab with Cl, CO and an adatom, a finer k-mesh than the energies' moved an energy of adsorption by up to 0.006 eV (0.5%), a wider cell (where the site was the same) by 0.01 eV (1.0%), and more held layers by 0.03 eV (2.5%), where the percentages are of those energies' mean size.", "method": "Plane-wave PAW DFT in our DFT code. rev-vdW-DF2 made the structures and vibrations, from starts that learned potentials proposed, and r²SCAN+rVV10, optB88-vdW and RPBE are single points on those structures. optB88-vdW is close kin to rev-vdW-DF2, so their agreement shows little. RPBE has no dispersion, so it binds large fragments too weakly, to the slab and to each other. A star marks what is adsorbed. Energies are electronic, with no zero-point energy unless they say so. PET-MAD ran with D3 dispersion. The slab is Nb27Si60, with its lowest 45 atoms held, in a cell of 1.53 nm² by 25 Å, with a dipole correction. Its k-mesh is 2×2 shifted for structures and 3×3 shifted for energies, which are extrapolated from a Gaussian smearing of 0.2 eV. Each energy had a search for lower electronic states. rev-vdW-DF2's also tested for a magnet, and the other methods have spin only where it found one. In a bond or a structure the slab's atoms are marked (s) and the layer's (l), and z is from the slab's highest atom under the layer alone. Atoms count as bonded within 1.22 times the sum of their covalent radii plus 0.1 Å, and hollows of different stacking aren't told apart. Wavenumbers are with the slab held still, so by the reduced mass the stretch of a bond to one of its atoms is too low, by up to about half where that atom is much the lighter. The layer is held still too, so the stretch of a heavy atom's bond to one of its light atoms can be several times too low. The layer's copies are spectators, and whatever the equation names is added to them. Every structure has that same count, which stay whole on the slab but are arranged anew, and its energy is taken against the layer alone, as its own search arranged it, which needn't be the lowest way. What is added can squeeze the spectators into the rest of a small cell, which can cost more than on a wide face at this coverage. Only a metal atom that is added, bare or in a complex, may bond to spectators, and not if one of its ligands is their like. Any other bond to one counts as another species, and so as another step. Whether such a layer would form, or last at a process's temperature, isn't tested here. Each reactant and product is at its lowest found, in a cell of its own with the whole layer. But SiH3CH3* was sought by landing the free molecule, so a lower form may lie behind a barrier. A path may pass through such a form, and the values still count from the given one.", "the_layer_alone_in_rev-vdW-DF2": {"copies_by_their_bonds": {"I to 1 Nb and 1 Si": 6, "I to 1 Si": 2}}, "search": "The learned potential PET-MAD began 18 scans and 40 guesses with the bonds half made, tried tops in 80 further arrangements of the spectators, and refined the lowest. DFT tried 3 of its lowest paths, and a lower one may exist. Moves between sites, of the spectators too, are taken to be faster than the step.", "known_errors": ["Against 15 barriers of small molecules on Ru, Rh, Ir and NiAl, derived from measurements (three are those of functionals that match molecular beams, one of them RPBE), the mean absolute error was 0.41 eV (46% of the mean size) in rev-vdW-DF2, 0.50 (55%) in r²SCAN+rVV10, 0.35 (39%) in optB88-vdW and 0.16 (18%) in RPBE. On average rev-vdW-DF2 put the 7 from the gas 0.56 eV (77%) too low, the 5 splittings on the surface 0.29 eV (31%) too low and the 3 recombinations 0.28 eV (22%) too high. In rev-vdW-DF2, 29 differences between them of over 0.2 eV (0.87 on average) were 58% off, and 86% had the right sign. So rev-vdW-DF2 missed our pass mark (0.2 eV and 25%, with differences under 50% off and 85% right in sign). RPBE met it. Trends between faces are barely tested. No measured case had a halogen, a precursor or a large ligand, or was on Mo or a silicide.", "That check is of clean faces. Among spectators only two values were checked, water's binding among O on Ru and CO's barrier to burning among O on Rh (with 0.44 of a layer, against the measured 0.5), and the mean absolute error was 0.18 eV (20% of the mean size) in rev-vdW-DF2, 0.33 (37%) in r²SCAN+rVV10, 0.18 (21%) in optB88-vdW and 0.27 (30%) in RPBE. These are too few for a pass.", "A lower arrangement may exist. A fragment that is no step's reactant has seldom had such a start.", "Of 161 random states and tops on covered faces, a search twice as long from another seed found one lower by over 0.1 eV for 29 (18%), by 1.12 eV at most, and only a higher one for 25. It found one for 1 of the 2 that had none.", "In 14 random cases with no spin in the narrower cells, VASP's r²SCAN+rVV10 gave the saddles' heights over their two ends within 0.008 eV of this program's on average (1.0% of their mean size), and 0.04 eV at worst."], "outcome": "The top is a saddle that was converged on DFT's forces, with a negative curvature along its mode. DFT relaxations from its two sides gave the structures before and after it. Those could stop at 0.05 eV/Å, so either may be a shelf and no true minimum.", "top_above_the_reactants_eV": {"covered": {"rev-vdW-DF2": 0.07, "r²SCAN+rVV10": 0.01, "optB88-vdW": 0.21, "RPBE": 0.25, "range": "0.24 eV, 178% of their mean size (0.20 eV without RPBE)"}, "clean": {"rev-vdW-DF2": 0.03, "r²SCAN+rVV10": 0.03, "optB88-vdW": 0.05, "RPBE": 0.04}}, "top_above_the_free_molecule_eV": {"covered": {"rev-vdW-DF2": -0.34, "r²SCAN+rVV10": -0.4, "optB88-vdW": -0.3, "RPBE": 0.5, "range": "0.90 eV, 234% of their mean size (0.10 eV without RPBE)", "signs": "differ, but only by RPBE's"}, "clean": {"rev-vdW-DF2": -0.82, "r²SCAN+rVV10": -0.88, "optB88-vdW": -0.65, "RPBE": -0.06}}, "top_above_the_products_eV": {"covered": {"rev-vdW-DF2": 0.57, "r²SCAN+rVV10": 0.57, "optB88-vdW": 0.49, "RPBE": 0.52, "range": "0.08 eV, 15% of their mean size (0.08 eV without RPBE)"}, "clean": {"rev-vdW-DF2": 0.72, "r²SCAN+rVV10": 0.81, "optB88-vdW": 0.65, "RPBE": 0.65}}, "reaction_energy_eV": {"covered": {"rev-vdW-DF2": -0.5, "r²SCAN+rVV10": -0.56, "optB88-vdW": -0.28, "RPBE": -0.27, "range": "0.29 eV, 72% of their mean size (0.28 eV without RPBE)", "signs": "agree"}, "clean": {"rev-vdW-DF2": -0.69, "r²SCAN+rVV10": -0.78, "optB88-vdW": -0.6, "RPBE": -0.62}}, "rise_of_the_top_from_the_clean_face_eV": {"rev-vdW-DF2": 0.48, "r²SCAN+rVV10": 0.48, "optB88-vdW": 0.35, "RPBE": 0.56, "range": "0.21 eV, 45% of their mean size (0.13 eV without RPBE)", "signs": "agree"}, "rates": {"about": "By transition-state theory, at kT/h over the highest in free energy of the top and the two sides, with no tunnelling, diffusion or count of equivalent paths. Where two fragments meet, a constant is per site, and is to be multiplied by both coverages. The adsorbate's atoms vibrate harmonically on a rigid slab, with imaginary modes and those under 50 cm⁻¹ raised to that, which understates the entropy of what is loosely bound. They leave out the layer's own vibrations and the entropy of its arrangements.", "°C": [200, 300, 400], "forward": {"rev-vdW-DF2_zero_point_change_to_the_top_eV": -0.07, "rev-vdW-DF2_prefactor_over_the_top_at_300_°C_per_s": "7.1e+10", "log10_rate_constant_per_s": {"rev-vdW-DF2": [10.8, 10.8, 10.8], "r²SCAN+rVV10": [11.4, 11.3, 11.2], "optB88-vdW": [9.3, 9.5, 9.7], "RPBE": [8.9, 9.3, 9.5], "range": [2.5, 2.0, 1.7], "range_without_RPBE": [2.1, 1.8, 1.5]}}, "backward": {"rev-vdW-DF2_zero_point_change_to_the_top_eV": -0.03, "rev-vdW-DF2_prefactor_over_the_top_at_300_°C_per_s": "2.9e+13", "log10_rate_constant_per_s": {"rev-vdW-DF2": [7.7, 8.7, 9.5], "r²SCAN+rVV10": [7.7, 8.8, 9.5], "optB88-vdW": [8.5, 9.4, 10.1], "RPBE": [8.2, 9.2, 9.9], "range": [0.8, 0.7, 0.6], "range_without_RPBE": [0.8, 0.7, 0.6]}}, "from_the_gas": {"about": "Of an ideal gas that is trapped at every collision, and then either leaves or takes this step, on 15 sites a nm². It assumes a free way to where the path begins, which may be a ready hole in the layer, so the real chance may be orders of magnitude lower.", "collisions_per_site_and_s_at_10_Pa": [12000.0, 11000.0, 10000.0], "log10_chance_per_collision_if_the_way_in_is_free": {"rev-vdW-DF2": [-0.3, -0.7, -1.0], "r²SCAN+rVV10": [-0.1, -0.3, -0.6], "optB88-vdW": [-0.6, -1.0, -1.3], "RPBE": [-8.9, -8.0, -7.2], "range": [8.8, 7.7, 6.6], "range_without_RPBE": [0.5, 0.7, 0.7]}}}, "in_rev-vdW-DF2": {"apart": {"SiH3CH3*": "no bond to the slab", "SiH2CH3*": "Si to 2 Nb and 2 Si; H to 1 Nb (×2)", "H*": "H to 1 Si"}, "along_the_path": {"before": {"eV_against_the_top_on_the_structures_mesh": 0.0, "parting_Si5–H8_Å": 1.83, "bonded": "Si to 1 Nb and 1 Si; H to 1 Si; H to 1 Nb"}, "top": {"eV_against_the_top_on_the_structures_mesh": 0.0, "parting_Si5–H8_Å": 1.98, "bonded": "Si to 1 Nb and 1 Si; H to 1 Si; H to 1 Nb"}, "after": {"eV_against_the_top_on_the_structures_mesh": -0.03, "parting_Si5–H8_Å": 2.37, "bonded": "Si to 1 Nb and 1 Si; H to 1 Si; H to 1 Nb and 1 Si"}}, "at_the_top": {"bonds_to_the_slab_Å": {"Si5–Si(s)": [2.46], "Si5–Nb(s)": [2.62], "H7–Si(s)": [1.68], "H8–Nb(s)": [1.85]}, "own_bonds_Å": {"C1–H2": 1.1, "C1–H3": 1.1, "C1–H4": 1.1, "C1–Si5": 1.88, "Si5–H6": 1.49, "Si5–H7": 1.69}, "bader_charge_e": -0.56, "bader_charges_e": {"C1": -0.72, "H2": 0.03, "H3": 0.03, "H4": 0.03, "Si5": 1.77, "H6": -0.62, "H7": -0.71, "H8": -0.36}, "work_function_eV": {"the_layer_alone": 4.75, "with_it": 4.71}, "wavenumbers_cm-1": "221i 71 139 146 169 221 268 442 505 637 692 728 773 857 1223 1227 1391 1395 1420 1575 2156 2942 3021 3048", "to_the_nearest_spectators_Å": ["H3–I(l) 3.03", "H7–I(l) 3.04", "H8–I(l) 3.21"], "structure_Å": "C1 0.00 0.00 2.99; H2 -0.57 -0.47 3.80; H3 -0.55 0.87 2.61; H4 0.97 0.35 3.39; Si5 0.36 -1.24 1.62; H6 0.88 -2.51 2.20; H7 -1.17 -1.94 1.50; H8 1.83 -0.16 0.84; Nb(s) 1.20 -0.73 -0.80; Si(s) -1.13 -1.98 -0.18; I(l) -0.44 3.63 1.38; I(l) -3.56 -0.07 1.39; I(l) 3.34 2.48 1.84"}}, "notes": ["SiH3CH3* is bound differently on the clean face (Si to 2 Nb and 1 Si; H to 1 Nb (×2)), so the two faces' values are of unlike states.", "In RPBE the reactant lies above the free molecule at this structure, so barriers and rates from that state mean little there."], "doubts": ["The barrier to getting through the layer from the gas has no estimate here, and may be what limits this step.", "Some of these results are doubtful; see the notes after them."], "notes_on_the_results": {"doubts": ["SiH3CH3*, with the layer, moves an atom of the slab by about 0.76 Å, so it doesn't simply lie on the face as that was cut.", "In rev-vdW-DF2 1 of 6 starts of SiH3CH3* didn't stay as they were. The lowest of those became SiH2CH3* + H*, 0.17 eV above the given state, which may be short-lived.", "The top, with the layer, moves an atom of the slab by about 0.8 Å, so it doesn't simply lie on the face as that was cut."]}, "run_times": ["a search for a fragment's layers with the learned potential PET-MAD (103 atoms): 1,825 s on 16 vCPUs (AMD EPYC).", "anneals by molecular dynamics, and relaxations with a learned potential, and not DFT (95 atoms): 102 s on one shared H100.", "relaxations with a learned potential, and not DFT (95 atoms): 1 s on one shared H100.", "rev-vdW-DF2 relaxation of a slab in our DFT code, 5 runs (95 atoms): 67 to 130 s each on 16 vCPUs (AMD EPYC).", "rev-vdW-DF2 single point on a slab in our DFT code, with a search for lower electronic states, 3 runs (95 to 103 atoms): 25 to 353 s each on 16 vCPUs (AMD EPYC).", "a search for a fragment's poses with the learned potential PET-MAD (95 atoms): 298 s on 16 vCPUs (Intel Xeon).", "a search for a step's saddles with the learned potential PET-MAD, 2 runs (95 to 103 atoms): 639 to 1,375 s each on 16 vCPUs (AMD EPYC).", "a search for a fragment's poses among spectators with the learned potential PET-MAD (103 atoms): 1,589 s on 16 vCPUs (Intel Xeon).", "rev-vdW-DF2 search for a saddle and its ends in our DFT code, with the learned potential PET-MAD choosing the steps (103 atoms): 719 s on 16 vCPUs (AMD EPYC).", "r²SCAN+rVV10 single point on a slab in our DFT code, with a search for lower electronic states, 2 runs (95 to 103 atoms): 170 to 191 s each on 16 vCPUs (AMD EPYC).", "optB88-vdW single point on a slab in our DFT code, with a search for lower electronic states, 2 runs (95 to 103 atoms): 76 to 88 s each on 16 vCPUs (AMD EPYC, Intel Xeon).", "RPBE single point on a slab in our DFT code, with a search for lower electronic states, 2 runs (95 to 103 atoms): 53 to 160 s each on 16 vCPUs (AMD EPYC, Intel Xeon).", "rev-vdW-DF2 force constants of an adsorbate by finite differences in our DFT code, 2 runs (103 atoms): 361 to 438 s each on 16 vCPUs (AMD EPYC)."]}